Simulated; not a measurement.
{"formula": "NpTeCl", "space_group": "Pmmn", "property": "refractive index and optical absorption", "method": {"name": "r²SCAN+rVV10 by independent particles, moved to HSE06's gap, without excitons, local fields, phonons or spin–orbit coupling", "program": "dft", "known_error": "We have no test on magnets, and in our tests on 54 other crystals with direct gaps over 1.2 eV, it missed the refractive index measured below the gap by 3% on average."}, "notes": ["Spin–orbit coupling, which is left out, splits a partly filled f shell, and may change the gap and this spectrum markedly.", "The onsets share the error of HSE06's gap. We have no test on such magnets, and in our tests on four magnetic dioxides of actinides HSE06 missed the measured gap by 0.3 eV on average.", "The remaining notes are on the crystal's structure and ground state.", "A partly filled 5f shell has several states in r²SCAN, and a calculation can end in one that is up to 0.1 eV per atom above the lowest, with another gap and another ranking of the magnetic orders.", "The ground state's moments on neptunium are the spins alone, without the orbital moments that spin–orbit coupling brings. The real moments on neptunium, and their order, may be quite different, or they may vanish.", "r²SCAN puts the filled 5f levels of neptunium too high and the empty ones too low, so the real gap may be much wider than r²SCAN's.", "With spin–orbit coupling a gap in r²SCAN+rVV10 is usually too narrow, so it needn't be nearer the real one than the gap without.", "r²SCAN+rVV10 can choose the wrong magnetic order, or give one to a crystal that really has none."], "caution": "Some of these results are doubtful; see the notes after them.", "structure": {"origin_choice": 2, "cell": {"a": 4.348, "b": 6.209, "c": 7.858}, "sites": [["Np", "2a", 0.25, 0.25, 0.1697], ["Te", "2b", 0.25, 0.75, 0.1239], ["Cl", "2b", 0.25, 0.75, 0.6138]], "relaxed_in": "r²SCAN+rVV10", "starting_structure": "a guess, made by putting other elements into a structure that a learned potential had relaxed, and scaling its cell"}, "values": {"refractive_index_at_long_wavelengths": 2.4, "electronic_permittivity": 5.75, "refractive_index_at_589_nm": 2.75, "refractive_index_at_589_nm_by_polarisation": {"along a": 2.81, "along b": 3.0, "along c": 2.39}, "birefringence_at_long_wavelengths": 0.41, "birefringence_at_589_nm": 0.634, "abbe_number": null, "onset_of_direct_absorption_at_1_per_μm_eV": 2.17, "onset_above_band_gap_eV": 0.11, "onset_of_direct_absorption_at_10_per_μm_eV": 2.6, "direct_absorption_at_589_nm_per_μm": 0, "efficiency_of_an_ideal_solar_cell_0.5_μm_thick_by_direct_absorption_percent": 17.6}, "ground_state": {"method": "r²SCAN+rVV10", "program": "dft", "energy_above_hull_meV_per_atom": 97, "magnetic_order": "antiferromagnetic", "kind_of_order_is_decided_in_this_method": false}, "notes_on_the_results": {"notes": ["Every transition is moved up by 0.95 eV, which makes the least direct gap 2.17 eV, as in HSE06. The band gap in HSE06 is 2.07 eV, and without phonons nothing is absorbed between the two.", "The transition across r²SCAN+rVV10's least direct gap is weak: its Kane energy 2|p|²/m is 0.06 eV, as a mean over polarisations (0.14 along a, 0.00 along b and 0.03 along c). The first transition at that point whose mean Kane energy is 1 eV or more lies 1.98 eV higher.", "Some polarisation reaches 1 per μm at 2.17 eV, and at 2.55 eV all of them do, a spread of 0.38 eV. By axis, it is first reached at 2.17 eV along a, 2.22 eV along b and 2.19 eV along c.", "Up to 9 eV, the mean ε₂, smoothed by 0.1 eV, has peaks of 3.8 at 2.9 eV, 6.2 at 4.1 eV, 6.7 at 4.5 eV and 6.3 at 8.4 eV.", "The mean index rises by 0.4143 from 656 to 486 nm, for an Abbe number of 4.2, which doesn't count, since the crystal absorbs at or near those wavelengths.", "Sunlight (AM1.5G) offers 13.2 mA/cm² above the band gap of 2.07 eV, of which a film 500 nm thick on a mirror, with no reflection at its front, absorbs 10.9 by direct transitions. With only the radiative loss of a perfect absorber with that gap, a film's efficiency would be 17.6%.", "In a magnet one shift for all transitions is crude, and those within an ion's own shell, which colour many such crystals, are missing. Its magnetic order, with its orbitals, has less symmetry than the given structure, and so adds to any difference between polarisations. Domains, or warmth, would average that part out. Local fields would lower the index and the absorption most for light polarised perpendicular to its layers. In our tests on four layered semiconductors, that index less the one within the layers was 0.2 to 0.6 too high, so a large birefringence may be half the real one, and a small one many times too small or of the wrong sign. With Np, spin–orbit coupling could lower the edge by anything from almost nothing to about 1.2 eV, and no value from this spectrum is corrected for that. If p, d or f levels of Np and Te form a band edge, spin–orbit coupling mixes them, which can brighten a weak or forbidden transition, though not one that parity forbids, and can shrink the spread between polarisations. r²SCAN+rVV10 misplaces the f levels of Np, so the transitions from or to them are unreliable.", "The order of its spins splits polarisations that the given structure makes alike, so the spread of the onsets is unsure, and the birefringence may owe something to that order.", "The remaining notes are on the crystal's structure and ground state.", "The crystal's relaxation moved far from the starting structure.", "In its magnetic order, a distortion strains the crystal by up to 0.5% and shifts atoms by up to 0.02 Å, which is averaged out in the structure that is given.", "Its orders lie further apart than couplings of spins could put them, mostly by their fillings of the 5f orbitals, so the order is in doubt."]}, "run_times": {"this_property": ["HSE06 single point with band energies, 2 runs (12 atoms, 16 k-points, bands at 2 k-points, spin-polarised): 7.1 to 18 min each on 16 vCPUs (Intel Xeon).", "PBEsol+U single point, 2 runs (12 atoms, 8 k-points, spin-polarised): 25 s to 3.2 min each on 4 vCPUs (Intel Xeon).", "PBEsol+U search for the lowest filling of the orbitals (12 atoms, 8 k-points, spin-polarised, light settings): 3.8 min on 4 vCPUs (Intel Xeon).", "r²SCAN+rVV10 single point with independent-particle optics, 2 runs (12 atoms, 96 k-points, spin-polarised): 3.0 min (1 k-point for the optics, 69 empty bands) and 19 min (121 empty bands, k·p interpolation between the k-points) on 16 vCPUs (Intel Xeon).", "Together these used 13 vCPU-hours."]}}